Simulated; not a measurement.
{"formula": "Ca8PtN4", "space_group": "F-43m", "property": "effective masses", "method": {"name": "r²SCAN without spin–orbit coupling or phonons, as the bare bands' conductivity masses, averaged over each edge's carriers at 300 K", "program": "The DFT code and BoltzTraP2 26.3.1", "known_error": "In our tests against HSE06 with spin–orbit coupling, r²SCAN's mean masses were 8% off for the electrons of 12 semiconductors and 13% off for the holes of nine, which were mostly too light."}, "notes": ["The distance to the next band is the least at one k-point, among the states within 0.1 eV of the edge.", "A density-of-states mass gives the effective density of states at 300 K, and can lie under the conductivity mass where a band isn't parabolic.", "Spin–orbit coupling on its heavy atoms can change the masses markedly.", "Coordinates of k are in the reciprocal axes of the conventional cell.", "The remaining notes are on the crystal's structure and ground state.", "With spin–orbit coupling a gap in r²SCAN is usually too narrow, so it needn't be nearer the real one than the gap without."], "caution": "Some of these results are doubtful; see the notes after them.", "structure": {"cell": {"a": 10.546}, "sites": [["Ca", "16e", 0.1454, 0.1454, 0.1454], ["Ca", "16e", 0.608, 0.608, 0.608], ["Pt", "4a", 0, 0, 0], ["N", "16e", 0.3765, 0.3765, 0.3765]], "relaxed_in": "r²SCAN", "starting_structure": "a calculated one from the Alexandria database"}, "values": {"electron_mass_mₑ": 1.8, "electron_density_of_states_mass_mₑ": 8.5, "effective_density_of_conduction_states_at_300_K_per_cm3": 6.2e+20, "conduction_bottom_at": "near k = (0.67, 0.67, 0.02)", "distance_to_the_next_conduction_band_eV": 0.0, "hole_mass_mₑ": 0.83, "hole_density_of_states_mass_mₑ": 0.66, "effective_density_of_valence_states_at_300_K_per_cm3": 1.3e+19, "valence_top_at": "Γ", "distance_to_the_next_valence_band_eV": 1.1}, "ground_state": {"method": "r²SCAN", "program": "dft", "energy_above_hull_meV_per_atom": 88, "magnetic_order": "none"}, "notes_on_the_results": {"notes": ["With spin–orbit coupling the conduction bottom is at Γ, so the electrons' masses may differ from these.", "The remaining notes are on the crystal's structure and ground state.", "At its size, the gap in r²SCAN is typically 20 to 40% too narrow, by our tests, and can be under half the real one."]}, "run_times": {"this_property": ["r²SCAN single point with band energies, 3 runs (13 atoms, 5×5×5 k-mesh): from 11 s (bands at 1 k-point) to 14 s (bands at 16 k-points) on 4 vCPUs (AMD EPYC), summing to 37 s.", "r²SCAN single point with band energies, 4 runs (13 atoms, 5×5×5 k-mesh): from 12 s (bands at 80 k-points) to 26 s (bands at 320 k-points) on 16 vCPUs (AMD EPYC), summing to 77 s.", "BoltzTraP2, band interpolation and Boltzmann transport (13 atoms, 4 bands, 272 irreducible k-points): 8 s on 4 vCPUs (AMD EPYC).", "Together these used 24 vCPU-minutes."]}}